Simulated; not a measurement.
{"formula": "Ba2La2Cu2Ti2O11", "space_group": "P4/mmm", "property": "a calculation that gave no result", "of": {"calculation": "the spins' linear response", "settings": {"transition": "Néel", "functional": "r2SCAN"}}, "method": {"name": "the spins' linear response, for the crystal as relaxed in r²SCAN+U (U = 3 eV on Cu and 1.4 eV on Ti)", "program": "dft"}, "notes": ["The remaining notes are on the crystal's structure and ground state.", "In our tests on ten oxides and oxychlorides of divalent Cu, the gap in r²SCAN with a U missed measured ones by 0.4 eV on average, and was from 1.0 too narrow to 0.4 too wide.", "r²SCAN+U can choose the wrong magnetic order, or give one to a crystal that really has none."], "structure": {"cell": {"a": 3.934, "c": 15.902}, "sites": [["Ba", "2g", 0, 0, 0.2662], ["La", "1a", 0, 0, 0], ["La", "1b", 0, 0, 0.5], ["Cu", "2h", 0.5, 0.5, 0.3883], ["Ti", "2h", 0.5, 0.5, 0.1272], ["O", "1c", 0.5, 0.5, 0], ["O", "2h", 0.5, 0.5, 0.2429], ["O", "4i", 0, 0.5, 0.115], ["O", "4i", 0, 0.5, 0.4008]], "relaxed_in": "r²SCAN+U (U = 3 eV on Cu and 1.4 eV on Ti)", "starting_structure": "a calculated one from the Materials Project"}, "ground_state": {"method": "r²SCAN+U", "program": "dft", "energy_above_hull_meV_per_atom": 0, "magnetic_order": "antiferromagnetic"}, "notes_on_the_results": {"notes": ["The calculation in r²SCAN gave no ordering temperature. The response leaves out the U with which the crystal was relaxed. The response couldn't be completed, as happens where a moment dies on the finer mesh or the state is unstable, so there are no values."]}, "run_times": {"this_calculation": ["r²SCAN single point (38 atoms, 49 k-points, spin-polarised, light settings): 29 s on 16 vCPUs (AMD EPYC).", "r²SCAN single point with exchange couplings, stopped by an error (38 atoms, 72 k-points, spin-polarised): 8.6 min on 16 vCPUs (AMD EPYC).", "Together these used 2.4 vCPU-hours."]}}